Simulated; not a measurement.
{"formula": "CaScGa2Al2", "space_group": "P-3m1", "property": "electric field gradients and quadrupole couplings", "method": {"name": "r²SCAN", "program": "dft", "known_error": "In our tests on 74 crystals, 83 quadrupole couplings of various elements lay typically 10% from the measured ones, and within 25% four times in five, though small ones can be far off."}, "notes": ["The gradients are for atoms at rest. Vzz is the tensor's principal value of largest size. A coupling is the size of eQVzz/h, for the isotope's tabulated quadrupole moment Q (Stone, IAEA, INDC(NDS)-0833, 2021)."], "caution": "Some of these results are doubtful; see the notes after them.", "values": {"sites": {"Ca": {"Vzz_1e21_V_per_m2": -0.41, "asymmetry": 0.0, "isotope": "43Ca", "quadrupole_coupling_size_MHz": 0.401, "highest_NQR_line_MHz": 0.086}, "Sc": {"Vzz_1e21_V_per_m2": -0.46, "asymmetry": 0.0, "isotope": "45Sc", "quadrupole_coupling_size_MHz": 2.44, "highest_NQR_line_MHz": 0.523}, "Ga": {"Vzz_1e21_V_per_m2": 5.14, "asymmetry": 0.0, "isotope": "69Ga", "quadrupole_coupling_size_MHz": 21.2, "highest_NQR_line_MHz": 10.6}, "Al": {"Vzz_1e21_V_per_m2": 2.36, "asymmetry": 0.0, "Vzz_axis": "along c", "isotope": "27Al", "quadrupole_coupling_size_MHz": 8.35, "highest_NQR_line_MHz": 2.51}}}, "structure": {"cell": {"a": 4.37, "c": 7.278}, "sites": [["Ca", "1a", 0, 0, 0], ["Sc", "1b", 0, 0, 0.5], ["Ga", "2d", "1/3", "2/3", 0.2735], ["Al", "2d", "1/3", "2/3", 0.7148]], "relaxed_in": "r²SCAN", "starting_structure": "a calculated one from the Alexandria database"}, "ground_state": {"method": "r²SCAN", "program": "dft", "energy_above_hull_meV_per_atom": 90, "magnetic_order": "none"}, "notes_on_the_results": {"notes": ["By Löwdin's projections, Al's p orbital along the axis of Vzz holds 0.71 electrons, and the two across it 0.77 each on average. These counts move charge from anions to cations, so they compare only between sites with like neighbours, and to about 0.03 electron. In our tests an imbalance of under 0.2 electron followed the gradient poorly.", "At Ca, Sc and Ga, a coarser mesh of k-points may change the gradient by up to a quarter, or by 0.04 × 10²¹ V/m² where it is small."]}, "run_times": {"this_property": ["r²SCAN single point with electric field gradients (6 atoms, 3,600 k-points): 8 s on 16 vCPUs (AMD EPYC).", "r²SCAN single point with electric field gradients (6 atoms, 1,944 k-points): 33 s on 4 vCPUs (Intel Xeon).", "r²SCAN single point (6 atoms, 972 k-points): 28 s on 4 vCPUs (Intel Xeon).", "Together these used 6.2 vCPU-minutes."]}}